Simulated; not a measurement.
{"film": "Rh", "face": "Rh(211)", "precursor": "Rh(EtCp)(cod)", "co_reactants": ["O3"], "abbreviations": {"EtCpH": "1-ethylcyclopentadiene, C7H10", "EtCp": "ethylcyclopentadienyl, C7H9", "cod": "1,5-cyclooctadiene, C8H12"}, "about": "A calculated cycle of thermal atomic layer deposition (ALD), in growth on one face of the film itself, so it says nothing of nucleation on another material. Its values are calculated, and use a measurement only where they say so. The precursor and the process may never have been tried, and volatility wasn't calculated. * marks an adsorbed species, (g) a gas and (s) a solid. Formulas show which atoms are joined, and no multiple bonds.", "caveat": "In rev-vdW-DF2's tests of this slab with Cl, CO and an adatom, a finer k-mesh than the energies' moved an energy of adsorption by up to 0.02 eV (1.3%), a wider cell (where the site was the same) by 0.006 eV (0.4%), and more held layers by 0.03 eV (1.7%), where the percentages are of those energies' mean size. The clean slab has no moment in rev-vdW-DF2, but r²SCAN+rVV10 has a magnetic state that is 2 meV an atom lower, which isn't used.", "series": ["Thermal ALD on Rh(211) with O3, in which the metal's precursor changes", "Thermal ALD on Rh(211) from Rh(EtCp)(cod), in which the co-reactant changes", "Thermal ALD from Rh(EtCp)(cod) and O3, in which the film or its face changes"], "conditions": "Rh(EtCp)(cod) at 10 Pa for 2 s, then O3 at 100 Pa for 10 s, each followed by 5 s in vacuum.", "method": {"slab": "The slab was cut from the crystal at rev-vdW-DF2's lattice (a = 3.811 Å), and is 8.4 Å thick, with its lowest 50% of atoms held. It has (111) terraces three atoms wide, between (100) steps.", "dft": "Plane-wave PAW DFT in our DFT code. Each adsorbed fragment and each step was calculated alone on a slab about 11 to 14 Å wide. Learned potentials proposed poses and paths, and rev-vdW-DF2 gave the structures and the adsorbates' harmonic vibrations. r²SCAN+rVV10, optB88-vdW and RPBE are single points on those. optB88-vdW is close kin to rev-vdW-DF2, so their agreement shows little. RPBE has no dispersion, and can leave a molecule unbound on those structures, which acts as a false barrier to its landing, so its kinetics means little for bulky precursors.", "network": "The steps were listed by rule: the loss of each ligand, the scissions of small fragments, chosen transfers of H and of ligands, and the ways to volatile products. A step outside that list may be faster. A metal complex or silane that any of our cycles doses is taken only in the pose in which it lands, even where a step makes it on the face. Some have a form that is lower by 0.2 to about 2 eV, so such a step can be far too slow. A larger ligand breaks down only by the one or two routes that a rough search with the learned potential PET-MAD found easiest, and takes H in one order. That choice matters: for one Ru precursor, adding other cycles' carbon fragments cut the growth 7 to 600 times, and the precursor's own deposition thousands of times.", "rates": "Harmonic transition-state theory, on the adsorbates' own modes less a saddle's lowest, with those under 50 cm⁻¹ raised to that, and ideal gases with their full entropy. There's no tunnelling, and equivalent paths count once. Diffusion and a molecule's landing in its adsorbed state are assumed to have no barrier. An atom joins or leaves a solid, with no barrier, as a bare adatom. On a flat face a lone one usually lies well above the solid, so the last ligand may leave more easily at a real step or island. A metal atom can also do so with one of the face's O, as at a kink, and in a further run with one halogen. Either can give etching, which may or may not be real. Where DFT's layers of a compound film's own elements, or of Al or Zn, gather into islands, atoms also pass straight between those and the solids, which can speed etching as well as growth, though a step's values are a lone adatom's. Other atoms first have to leave theirs.", "simulation": "Our own mean-field rate equations, with 15 sites a nm² and nothing fitted to measurements, ran from the clean face for up to 100 cycles. Residues can go on building up for thousands, so even a growth that isn't marked as still changing may later fall, or stop. By-products never return, one with a metal, Si or B but no C or H leaves no faster than its vapour pressure in that functional allows (where it isn't also a reactant, and the calculated solids and 100 Pa of O2 can make it up; RPBE's is often many powers of ten above the others', and can give false etching), and the face keeps its structure. In a cycle, residues stay on top and block the face, and a solid that their chemical potentials favour is only noted. The precursor was also run by itself, on the steps that all its cycles on this face share, and once more with its metal's carbides, nitrides, oxides and phosphides free to grow and one atomic layer of the film within reach. Any carbon of its own can also become graphite, with no barrier, in a third such run, and in no other. In those three its own O, and its N except on a nitride, are crowded as its other fragments are. No other solid has a surface of its own, so the model can miss the growth of an oxide that ends a real window. The cycles ended sooner only where they repeated exactly, or were very slow to integrate. Any others are marked as still changing if their deposit varied by over 5% plus 0.005 atoms a nm² in the last 30, unless they swing. A swing's mean can depend on the time steps. Bare foreign adatoms that are under 1e-20 a site name no solid, unless the face also holds islands of them, or bare carbon chains.", "crowding": "A fragment's binding weakens as in DFT's layers of it, or of one with the same two or more atoms other than H, and steeply beyond the densest, which a small cell can make too sharp for a large ligand. Any other, and NH3, is raised by the layer's spreading pressure times its van der Waals footprint, and if it's volatile by at most its binding. Any attraction in DFT's layers is left out, unless single atoms gather into islands. A gas with a calculated vapour pressure counts as volatile above 1e-4 Pa, a sharp switch that can itself start or stop the growth. Only this cycle's own layers lend their curves, so another cycle on this face may crowd the same fragment differently. A molecule that may lie on top of the layer takes almost no room, so one that evaporates slowly can pile up past a layer. A metal complex's saddle is raised as its reactants are, and any other by the mean of its two sides. There are no hydrogen bonds between unlike species, so NH3 and H2O are hindered too much. In 5678 of our rev-vdW-DF2 calculations of a fragment or a saddle in a layer of another, made after this rule was chosen, the mean rise was 0.52 eV, and 0.80 eV by this rule, whose mean error was 0.50 eV (77% of the rises' mean size). 40% of those layers were of O, CO, Cl or F, and 75% on pure metals. A full layer can jam, since a step's products need their whole size in it, which can give a false lack of growth. Growth can be very sensitive to those sizes: making one residue 7% smaller cut one cycle's a hundredfold, and giving fragments that differ only in H their own sizes, in place of one, moved some onsets by over 200 K, in several functionals alike. The model also assumes that H crowds only H, that bare metal atoms crowd only each other, that a co-reactant's own O, N, halogen, Si, B, Al or Zn species crowd only each other (but for O beside a halide or oxide precursor), and that all the rest crowd each other. In DFT's layers those groups do crowd each other. The assumption stands in for a real layer's defects and for reactions on top of it, so the groups' amounts can add up to more than a real face holds. One further run has a single group. Where a layer was calculated in two cells, and its lone fragment binds more strongly in the wider one than in the narrower, that gain is left out, as is any smaller repulsion."}, "checks_against_measurements": ["This model missed our pass mark against published processes (70% of each outcome right, and temperatures within 50 K, better than guessing their median and 75% in order). So did an earlier version, whose cases guided its changes. It ran at its own doses, on flat faces, and is fitted to no case, but wasn't built blind to any. Growth counted, self-limited or not, at any temperature that the paper tried, unless one foreign solid stayed favoured. The figures are rev-vdW-DF2's. Its new cases are too few for a pass. Of 6 processes that grew the metal, it grew it in 3, but all of those are just old cases with one more dose. In 6 that grew an oxide or a nitride, it grew no metal, but nothing else either. For 7 precursors, its temperatures of decomposition were a mean 219 K from the published ones (42% of the absolute temperature; +162 K with its sign), or 120 K (23%; +40 K) if their carbon can become graphite, against 85 K for guessing their median. Many of the published ones are only upper bounds, and one is disputed. On the old cases, which are no test of the changes, it grew the metal in 19 of the 24 that did (RPBE in 4, and rev-vdW-DF2 in 2 if every adsorbate crowds every other), and wrongly in 3 of the 11 that didn't. It was off by 78 K (16%; +58 K) in 18 lowest reported temperatures of growth, against 47 K for guessing, and by 267 K (50%; +255 K) in 8 of decomposition, or 126 K (24%; +37 K) with graphite, against 86 K. Temperatures outside 50 to 650 °C count as those ends, and without graphite 9 of the 15 precursors didn't decompose below 650 °C. Most of the processes that grew the metal burn the ligands of Ru, Rh or Ir, and none confirms the model's growth from a chloride, or of a silicide or an aluminide.", "Against the tabulated enthalpies of 26 whole reactions of 12 precursors (halides, carbonyls and RuO₄), for each molecule of precursor, the mean absolute error was 1.57 eV (47% of the mean size) in rev-vdW-DF2, 1.59 (47%) in r²SCAN+rVV10, 1.94 (57%) in optB88-vdW and 1.76 (52%) in RPBE. Every one was too far uphill in every method, so the methods' spread doesn't show this error. VASP repeated three of them in all but RPBE, and was a further 0.05 to 0.36 eV uphill (2% to 13% of the error). In rev-vdW-DF2, 93 differences between them of over 0.3 eV (5.1 on average) were 15% off, and 95% had the right sign. So rev-vdW-DF2 missed our pass mark (0.5 eV and 15%). For 3 that burn two precursors' ligands, the mean absolute error was 5.53 eV (8.9% of the mean size) in rev-vdW-DF2, 4.46 (7.1%) in r²SCAN+rVV10, 5.67 (9.1%) in optB88-vdW and 4.88 (7.8%) in RPBE. So rev-vdW-DF2 missed our pass mark (the same).", "Against 15 barriers of small molecules on Ru, Rh, Ir and NiAl, derived from measurements (three are those of functionals that match molecular beams, one of them RPBE), the mean absolute error was 0.41 eV (46% of the mean size) in rev-vdW-DF2, 0.50 (55%) in r²SCAN+rVV10, 0.35 (39%) in optB88-vdW and 0.16 (18%) in RPBE. On average rev-vdW-DF2 put the 7 from the gas 0.56 eV (77%) too low, the 5 splittings on the surface 0.29 eV (31%) too low and the 3 recombinations 0.28 eV (22%) too high. In rev-vdW-DF2, 29 differences between them of over 0.2 eV (0.87 on average) were 58% off, and 86% had the right sign. So rev-vdW-DF2 missed our pass mark (0.2 eV and 25%, with differences under 50% off and 85% right in sign). RPBE met it. Trends between faces are barely tested. No measured case had a halogen, a precursor or a large ligand, or was on Mo or a silicide.", "Against 9 binding energies of H, O and small molecules on Ru, Rh and Ir, derived from measurements, the mean absolute error was 0.33 eV (29% of the mean size) in rev-vdW-DF2, 0.49 (43%) in r²SCAN+rVV10, 0.33 (29%) in optB88-vdW and 0.29 (25%) in RPBE. In rev-vdW-DF2, all of them were too strong. RPBE's error is mostly that of NH₃ and two alkanes, which it binds too weakly or not at all. In rev-vdW-DF2, 7 differences between them of over 0.2 eV (0.61 on average) were 25% off, and 100% had the right sign. So rev-vdW-DF2 missed our pass mark (0.2 eV and 25%, with differences under 50% off and 85% right in sign). Trends between faces are barely tested. No measured case had a halogen, a precursor or a large ligand, or was on Mo or a compound."], "this_network": {"fragments": 167, "steps": {"with a saddle": 285, "with no saddle on their lowest proposed path": 2, "with an estimated top": 1, "left out for want of a value": 1}, "layers": 12, "left_out": ["Rh(EtCp)(cod)* + O* → Rh(cod)* + cyclo[C(CH2CH3)(O)CHCHCHCH]*"]}, "how_steps_are_given": "Each functional's list is the reaction energy and the barrier (electronic, in eV), and log10 of the rate constant per second at 200, 300 and 400 °C. All are for the bare face, and count from reactants that lie apart, so crowding changes them. A rate is the constant times each reactant's coverage, and a landing's is for one site at its dose's pressure. The bonds and the prefactor are rev-vdW-DF2's, and the prefactor goes with the electronic barrier at 300 °C. The lists of fastest steps rank only scissions, chosen transfers and desorption, and not additions or most other reverse steps, which may be faster.", "cycle": {"simulation": "rev-vdW-DF2's at 300 °C", "outcome": "self-limited growth", "its last cycle's balance for each Rh atom, to two figures, without traces but with side reactions, which an endless supply of gas can make huge": "Rh(EtCp)(cod)(g) + 59000 O3(g) → Rh(s) + 13 CO2(g) + 1.4 CO(g) + 1.1 H2(g) + 88000 O2(g) + 9.2 H2O(g)", "route": "One closed route along that cycle's net flows, for one unit of Rh. Others run beside it, so its net reaction needn't be the balance.", "net": {"reaction": "Rh(EtCp)(cod)(g) + 81/2 O3(g) → Rh(s) + 15 CO2(g) + 81/2 O2(g) + 21/2 H2O(g)", "electronic energy, and free energy at 200, 300 and 400 °C with each gas at 1 bar, in eV": {"rev-vdW-DF2": [-136.64, -153.2, -156.8, -160.3], "r²SCAN+rVV10": [-155.69, -172.26, -175.85, -179.35], "optB88-vdW": [-138.73, -155.3, -158.9, -162.4], "RPBE": [-142.63, -159.19, -162.79, -166.29]}, "agreement": "The functionals agree on the sign at 300 °C, where they differ by up to 19.05 eV, or 12% of its mean size.", "by_other_methods": {"about": "Enthalpy at 298 K, partly from measurement. The gases and the solid's free atoms are in each method, in Gaussians, with rev-vdW-DF2's vibrations. The atoms condense by their elements' measured enthalpies of sublimation (CRC Handbook, 2000), and a compound forms from its elements in rev-vdW-DF2. It has no spin–orbit coupling, whose lowering of a heavy atom would put deposition further downhill. No rate or simulation uses it. Against the tabulated enthalpies of 12 reductions of gaseous halides and oxides by H₂, the mean absolute error was 0.46 eV (20% of the mean size) in ωB97M-V, 0.55 (23%) in ωB97M(2) and 0.35 (15%) in CCSD(T). So ωB97M-V missed our pass mark (0.5 eV and 15%). On the 26 reactions by which the slabs' methods were checked, the mean absolute error was 0.72 eV (21% of the mean size) in ωB97M-V, 0.85 (25%) in ωB97M(2) and 0.32 (9.4%) in CCSD(T). On the 3 that burn ligands, the mean absolute error was 1.68 eV (2.7% of the mean size) in ωB97M-V, 1.68 (2.7%) in ωB97M(2) and 0.32 (2.1%) in CCSD(T) (on the 1 that gave a value). No scored case had Rh or Ir.", "enthalpy_at_25_°C_eV": {"CCSD(T)": -151.76, "ωB97M-V": -164.14, "ωB97M(2)": -162.15}}}, "doses": [{"dose": "Rh(EtCp)(cod)", "sum": "Rh(EtCp)(cod)(g) + 7 O* → Rh(s) + CCHCHCHC* + 2 CCHCHCC* + 7 H2O(g)", "steps": [{"step": "Rh(EtCp)(cod)(g) → Rh(EtCp)(cod)*", "rev-vdW-DF2": [-3.24, 0.0, 3.7, 3.6, 3.6], "r²SCAN+rVV10": [-3.89, 0.0, 3.7, 3.6, 3.6], "optB88-vdW": [-3.16, 0.0, 3.7, 3.6, 3.6], "RPBE": [0.31, 0.31, -4.7, -4.2, -3.9]}, {"step": "Rh(EtCp)(cod)* → Rh(cod)* + (EtCp)*", "rev-vdW-DF2": [-1.69, 0.45, 8.8, 9.6, 10.1], "r²SCAN+rVV10": [-1.73, 0.51, 8.2, 9.1, 9.7], "optB88-vdW": [-1.74, 0.47, 8.6, 9.4, 10.0], "RPBE": [-2.4, 0.39, 9.4, 10.1, 10.6], "bonds_at_the_saddle": "Rh–C 2.27 Å", "log10_prefactor": 13.5}, {"step": "Rh(cod)* → Rh(cyclo[CH2CH2CHCHCH2CHCHCH])* + H*", "rev-vdW-DF2": [-0.23, 0.53, 8.2, 8.9, 9.4], "r²SCAN+rVV10": [-0.33, 0.5, 8.4, 9.1, 9.6], "optB88-vdW": [-0.11, 0.66, 6.8, 7.8, 8.4], "RPBE": [-0.01, 0.69, 6.5, 7.5, 8.2], "bonds_at_the_saddle": "C–H 1.41 Å", "log10_prefactor": 13.6}, {"step": "Rh(cyclo[CH2CH2CHCHCH2CHCHCH])* → Rh* + cyclo[CH2CH2CHCHCH2CHCHCH]*", "note": "Its top is the highest of several saddles.", "rev-vdW-DF2": [0.02, 3.2, 5.0, 6.2], "r²SCAN+rVV10": [-0.01, 0.94, 2.9, 4.7, 6.0], "optB88-vdW": [-0.06, 0.77, 4.8, 6.3, 7.3], "RPBE": [0.14, 0.84, 4.1, 5.7, 6.8], "bonds_at_the_saddle": "Rh–C 2.87 Å", "log10_prefactor": 13.0}, {"step": "cyclo[CH2CH2CHCHCH2CHCHCH]* → cyclo[CCH2CH2CHCHCH2CHCH]* + H*", "rev-vdW-DF2": [-0.28, 0.34, 10.6, 11.0, 11.3], "r²SCAN+rVV10": [-0.32, 0.34, 10.6, 11.0, 11.3], "optB88-vdW": [-0.14, 0.5, 8.9, 9.6, 10.1], "RPBE": [-0.19, 0.47, 9.3, 9.9, 10.3], "bonds_at_the_saddle": "C–H 1.56 Å", "log10_prefactor": 14.0}, {"step": "cyclo[CCH2CH2CHCHCH2CHCH]* → cyclo[CCCH2CH2CHCHCH2CH]* + H*", "rev-vdW-DF2": [-0.18, 0.6, 8.4, 9.3, 9.9], "r²SCAN+rVV10": [-0.33, 0.52, 9.2, 10.0, 10.5], "optB88-vdW": [-0.11, 0.72, 7.1, 8.2, 9.0], "RPBE": [0.06, 0.88, 5.5, 6.9, 7.9], "bonds_at_the_saddle": "C–H 1.49 Å", "log10_prefactor": 14.6}, {"step": "cyclo[CCCH2CH2CHCHCH2CH]* → cyclo[CCCH2CH2CCHCH2CH]* + H*", "rev-vdW-DF2": [0.33, 0.77, 6.7, 7.9, 8.7], "r²SCAN+rVV10": [0.29, 0.78, 6.7, 7.8, 8.7], "optB88-vdW": [0.39, 0.84, 6.0, 7.3, 8.2], "RPBE": [0.49, 0.94, 4.9, 6.4, 7.5], "bonds_at_the_saddle": "C–H 1.72 Å", "log10_prefactor": 14.7}, {"step": "cyclo[CCCH2CH2CCHCH2CH]* → cyclo[CCCH2CH2CCCH2CH]* + H*", "rev-vdW-DF2": [-0.66, 0.28, 11.2, 11.5, 11.7], "r²SCAN+rVV10": [-0.75, 0.28, 11.2, 11.5, 11.7], "optB88-vdW": [-0.57, 0.39, 10.0, 10.5, 10.9], "RPBE": [-0.41, 0.56, 8.2, 9.1, 9.6], "bonds_at_the_saddle": "C–H 1.57 Å", "log10_prefactor": 14.0}, {"step": "cyclo[CCCH2CH2CCCH2CH]* → cyclo[CCCH2CHCCCHCH2]* + H*", "rev-vdW-DF2": [-0.08, 0.67, 7.1, 8.2, 8.9], "r²SCAN+rVV10": [-0.11, 0.69, 7.0, 8.0, 8.8], "optB88-vdW": [-0.02, 0.76, 6.1, 7.3, 8.2], "RPBE": [0.06, 0.82, 5.5, 6.8, 7.8], "bonds_at_the_saddle": "C–H 1.58 Å", "log10_prefactor": 14.1}, {"step": "cyclo[CCCH2CHCCCHCH2]* → CCHCH2CCCH2CHC*", "rev-vdW-DF2": [-0.37, 4.0, 5.6, 6.8], "r²SCAN+rVV10": [-0.47, 0.91, 4.1, 5.7, 6.9], "optB88-vdW": [-0.29, 0.95, 3.6, 5.4, 6.6], "RPBE": [-0.28, 3.9, 5.6, 6.8], "bonds_at_the_saddle": "C–C 1.94 Å", "log10_prefactor": 13.7}, {"step": "(EtCp)* → cyclo[C(CHCH3)CHCHCHCH]* + H*", "rev-vdW-DF2": [-0.36, 0.36, 10.0, 10.5, 10.8], "r²SCAN+rVV10": [-0.47, 0.31, 10.5, 10.9, 11.2], "optB88-vdW": [-0.31, 0.44, 9.1, 9.8, 10.2], "RPBE": [-0.02, 0.5, 8.5, 9.3, 9.8], "bonds_at_the_saddle": "C–H 1.42 Å", "log10_prefactor": 13.6}, {"step": "cyclo[C(CHCH3)CHCHCHCH]* → cyclo[C(CHCH2)CHCHCHCH]* + H*", "rev-vdW-DF2": [-0.35, 0.35, 9.9, 10.3, 10.7], "r²SCAN+rVV10": [-0.42, 0.31, 10.3, 10.7, 11.0], "optB88-vdW": [-0.28, 0.47, 8.6, 9.3, 9.8], "RPBE": [-0.34, 0.44, 9.0, 9.6, 10.0], "bonds_at_the_saddle": "C–H 1.37 Å", "log10_prefactor": 13.4}, {"step": "cyclo[C(CHCH2)CHCHCHCH]* → cyclo[C(CHCH)CHCHCHCH]* + H*", "rev-vdW-DF2": [0.24, 0.75, 6.3, 7.5, 8.3], "r²SCAN+rVV10": [0.16, 0.74, 6.3, 7.5, 8.3], "optB88-vdW": [0.36, 0.85, 5.2, 6.5, 7.5], "RPBE": [0.54, 0.96, 4.0, 5.5, 6.6], "bonds_at_the_saddle": "C–H 1.64 Å", "log10_prefactor": 14.0}, {"step": "CCHCH2CCCH2CHC* → CCHCH2CCCHCHC* + H*", "rev-vdW-DF2": [-0.51, 0.56, 8.4, 9.3, 9.9], "r²SCAN+rVV10": [-0.62, 0.53, 8.8, 9.6, 10.1], "optB88-vdW": [-0.47, 0.63, 7.6, 8.6, 9.3], "RPBE": [-0.52, 0.56, 8.4, 9.3, 9.9], "bonds_at_the_saddle": "C–H 1.52 Å", "log10_prefactor": 14.2}, {"step": "cyclo[C(CHCH)CHCHCHCH]* → cyclo[C(CHCH)CCHCHCH]* + H*", "rev-vdW-DF2": [-0.11, 0.56, 9.0, 9.8, 10.3], "r²SCAN+rVV10": [-0.25, 0.49, 9.7, 10.4, 10.8], "optB88-vdW": [0.03, 0.7, 7.4, 8.5, 9.2], "RPBE": [0.29, 0.95, 4.8, 6.3, 7.4], "bonds_at_the_saddle": "C–H 1.58 Å", "log10_prefactor": 14.7}, {"step": "CCHCH2CCCHCHC* → CCH2CHC* + CCHCHC*", "rev-vdW-DF2": [-0.07, 1.6, -3.7, -0.7, 1.4], "r²SCAN+rVV10": [-0.24, 1.55, -3.2, -0.3, 1.7], "optB88-vdW": [0.0, 1.69, -4.6, -1.5, 0.7], "RPBE": [-0.09, 1.65, -4.2, -1.1, 1.0], "bonds_at_the_saddle": "C–C 1.97 Å", "log10_prefactor": 13.4}, {"step": "cyclo[C(CHCH)CCHCHCH]* → cyclo[C(CHC)CCHCHCH]* + H*", "rev-vdW-DF2": [-0.07, 0.6, 7.8, 8.8, 9.5], "r²SCAN+rVV10": [-0.16, 0.6, 7.9, 8.8, 9.5], "optB88-vdW": [-0.02, 0.67, 7.1, 8.2, 8.9], "RPBE": [-0.14, 0.54, 8.5, 9.3, 9.9], "bonds_at_the_saddle": "C–H 1.60 Å", "log10_prefactor": 14.0}, {"step": "cyclo[C(CHC)CCHCHCH]* → cyclo[C(CHC)CCCHCH]* + H*", "rev-vdW-DF2": [0.11, 0.68, 7.3, 8.3, 9.1], "r²SCAN+rVV10": [0.11, 0.73, 6.8, 7.9, 8.7], "optB88-vdW": [0.16, 0.75, 6.5, 7.7, 8.5], "RPBE": [0.15, 0.73, 6.7, 7.9, 8.7], "bonds_at_the_saddle": "C–H 1.57 Å", "log10_prefactor": 14.3}, {"step": "cyclo[C(CHC)CCCHCH]* → CCHCHC(C)CHC*", "rev-vdW-DF2": [-0.38, 0.5, 8.5, 9.3, 9.9], "r²SCAN+rVV10": [-0.46, 0.55, 8.0, 8.9, 9.5], "optB88-vdW": [-0.39, 0.56, 7.9, 8.8, 9.5], "RPBE": [-0.37, 0.55, 8.0, 8.9, 9.5], "bonds_at_the_saddle": "C–C 1.86 Å", "log10_prefactor": 13.7}, {"step": "CCHCHC(C)CHC* → CCHCHCC* + CHC*", "rev-vdW-DF2": [-0.45, 1.13, 2.1, 4.1, 5.5], "r²SCAN+rVV10": [-0.55, 1.18, 1.5, 3.6, 5.1], "optB88-vdW": [-0.35, 1.21, 1.1, 3.3, 4.8], "RPBE": [-0.42, 1.2, 1.3, 3.4, 4.9], "bonds_at_the_saddle": "C–C 2.04 Å", "log10_prefactor": 14.0}, {"step": "CCH2CHC* → CCHCHC* + H*", "rev-vdW-DF2": [-0.33, 0.63, 8.0, 8.9, 9.6], "r²SCAN+rVV10": [-0.41, 0.62, 8.1, 9.0, 9.6], "optB88-vdW": [-0.25, 0.74, 6.9, 8.0, 8.7], "RPBE": [-0.19, 0.75, 6.7, 7.8, 8.6], "bonds_at_the_saddle": "C–H 1.41 Å", "log10_prefactor": 14.4}, {"step": "CCHCHC* → CCHCC* + H*", "rev-vdW-DF2": [0.57, 1.16, 3.1, 5.0, 6.3], "r²SCAN+rVV10": [0.58, 1.22, 2.5, 4.5, 5.9], "optB88-vdW": [0.7, 1.3, 1.6, 3.7, 5.2], "RPBE": [0.71, 1.31, 1.5, 3.6, 5.2], "bonds_at_the_saddle": "C–H 1.64 Å", "log10_prefactor": 15.2}, {"step": "CCHCC* → CCHC* + C*", "rev-vdW-DF2": [-0.58, 0.91, 3.8, 5.4, 6.6], "r²SCAN+rVV10": [-0.74, 3.6, 5.3, 6.5], "optB88-vdW": [-0.57, 0.94, 3.4, 5.2, 6.4], "RPBE": [-0.64, 0.88, 4.0, 5.7, 6.8], "bonds_at_the_saddle": "C–C 1.96 Å", "log10_prefactor": 13.4}, {"step": "CCHCHC* + C* → CCHCHCC*", "rev-vdW-DF2": [0.3, 1.61, -3.7, -0.7, 1.4], "r²SCAN+rVV10": [0.46, 1.79, -5.6, -2.3, 0.0], "optB88-vdW": [0.18, 1.58, -3.4, -0.5, 1.6], "RPBE": [0.21, 1.61, -3.7, -0.7, 1.4], "bonds_at_the_saddle": "C–C 2.03 Å", "log10_prefactor": 13.4}, {"step": "CCHC* + H* → CHCHC*", "rev-vdW-DF2": [-0.36, 0.61, 6.5, 7.7, 8.5], "r²SCAN+rVV10": [-0.32, 0.65, 6.1, 7.3, 8.2], "optB88-vdW": [-0.46, 0.63, 6.3, 7.5, 8.4], "RPBE": [-0.5, 0.63, 6.4, 7.5, 8.4], "bonds_at_the_saddle": "C–H 1.56 Å", "log10_prefactor": 13.0}, {"step": "CHCHC* + CHC* → CCHCHCHC*", "rev-vdW-DF2": [0.08, 1.25, -0.5, 1.8, 3.4], "r²SCAN+rVV10": [0.24, 1.39, -2.1, 0.5, 2.3], "optB88-vdW": [0.01, 1.25, -0.6, 1.7, 3.4], "RPBE": [0.09, 1.32, -1.3, 1.2, 2.9], "bonds_at_the_saddle": "C–C 2.01 Å", "log10_prefactor": 12.8}, {"step": "Rh* → Rh(s)", "reaction_energy_eV": {"rev-vdW-DF2": -0.4, "r²SCAN+rVV10": -0.39, "optB88-vdW": -0.38, "RPBE": -0.34}}, {"step": "H* + O* → OH*", "times": "14", "rev-vdW-DF2": [-0.11, 0.82, 5.0, 6.4, 7.4], "r²SCAN+rVV10": [-0.13, 0.86, 4.5, 6.1, 7.1], "optB88-vdW": [-0.13, 0.88, 4.3, 5.9, 7.0], "RPBE": [-0.14, 0.95, 3.6, 5.3, 6.5], "bonds_at_the_saddle": "O–H 1.46 Å", "log10_prefactor": 13.6}, {"step": "2 OH* → H2O* + O*", "times": "7", "rev-vdW-DF2": [0.6, 0.68, 6.3, 7.4, 8.1], "r²SCAN+rVV10": [0.72, 0.75, 5.6, 6.7, 7.6], "optB88-vdW": [0.62, 0.68, 6.3, 7.3, 8.1], "RPBE": [0.54, 0.8, 5.0, 6.3, 7.2], "bonds_at_the_saddle": "O–H 1.30 Å, H–O 1.16 Å", "log10_prefactor": 13.3}, {"step": "H2O* → H2O(g)", "times": "7", "rev-vdW-DF2": [0.65, 0.65, 8.3, 9.4, 10.0], "r²SCAN+rVV10": [0.8, 0.8, 6.8, 8.1, 8.9], "optB88-vdW": [0.65, 0.65, 8.3, 9.3, 10.0], "RPBE": [0.23, 0.23, 12.8, 13.0, 13.1], "log10_prefactor": 15.1}]}, {"dose": "O3", "sum": "CCHCHCHC* + 2 CCHCHCC* + 81/2 O3(g) → 15 CO2(g) + 81/2 O2(g) + 7/2 H2O(g) + 7 O*", "steps": [{"step": "CCHCHCHC* → CHCHC* + CHC*", "rev-vdW-DF2": [-0.08, 1.17, 1.4, 3.5, 5.0], "r²SCAN+rVV10": [-0.24, 1.15, 1.6, 3.7, 5.1], "optB88-vdW": [-0.01, 1.24, 0.7, 2.9, 4.4], "RPBE": [-0.09, 1.22, 0.9, 3.0, 4.6], "bonds_at_the_saddle": "C–C 2.01 Å", "log10_prefactor": 13.8}, {"step": "CCHCHCC* → CCHCHC* + C*", "times": "2", "rev-vdW-DF2": [-0.3, 1.31, -0.2, 2.2, 3.9], "r²SCAN+rVV10": [-0.46, 1.33, -0.4, 2.0, 3.7], "optB88-vdW": [-0.18, 1.4, -1.1, 1.4, 3.2], "RPBE": [-0.21, 1.4, -1.1, 1.4, 3.2], "bonds_at_the_saddle": "C–C 2.03 Å", "log10_prefactor": 13.7}, {"step": "O3(g) → O3*", "times": "81/2", "rev-vdW-DF2": [-3.05, 0.0, 5.1, 5.0, 5.0], "r²SCAN+rVV10": [-3.37, 0.0, 5.1, 5.0, 5.0], "optB88-vdW": [-3.12, 0.0, 5.1, 5.0, 5.0], "RPBE": [-2.37, 0.0, 5.1, 5.0, 5.0]}, {"step": "O3* → O2* + O*, with no saddle by assumption", "times": "81/2", "note": "Many starts of O3* fell apart as they relaxed on the learned potential PET-MAD, so the simulation lets it split and rejoin with no saddle, beside any path that has one. DFT didn't test that.", "reaction_energy_eV": {"rev-vdW-DF2": -2.81, "r²SCAN+rVV10": -2.96, "optB88-vdW": -2.83, "RPBE": -2.73}}, {"step": "CCHCHC* + O* → CCHCHCO*", "times": "2", "rev-vdW-DF2": [0.19, 1.17, 0.2, 2.3, 3.9], "r²SCAN+rVV10": [0.28, 1.21, -0.2, 2.1, 3.6], "optB88-vdW": [0.14, 1.19, 0.0, 2.2, 3.8], "RPBE": [0.21, 1.35, -1.7, 0.8, 2.6], "bonds_at_the_saddle": "C–O 1.86 Å", "log10_prefactor": 12.7}, {"step": "CCHCHCO* → CHCHC* + CO*", "times": "2", "rev-vdW-DF2": [-1.01, 0.23, 11.3, 11.8, 12.1], "r²SCAN+rVV10": [-1.1, 0.21, 11.5, 11.9, 12.2], "optB88-vdW": [-1.05, 0.22, 11.4, 11.8, 12.2], "RPBE": [-1.38, 0.0, 13.0, 13.1, 13.1], "bonds_at_the_saddle": "C–C 1.77 Å", "log10_prefactor": 13.8}, {"step": "CHCHC* + O* → CHCHCO*", "times": "3", "rev-vdW-DF2": [0.47, 1.35, -1.5, 0.9, 2.7], "r²SCAN+rVV10": [0.49, 1.38, -1.9, 0.7, 2.5], "optB88-vdW": [0.41, 1.37, -1.8, 0.7, 2.5], "RPBE": [0.44, 1.55, -3.6, -0.8, 1.2], "bonds_at_the_saddle": "C–O 1.95 Å", "log10_prefactor": 12.8}, {"step": "CHCHCO* → C2H2* + CO*", "times": "3", "rev-vdW-DF2": [-1.02, 0.44, 9.1, 9.8, 10.4], "r²SCAN+rVV10": [-1.07, 0.43, 9.2, 9.9, 10.5], "optB88-vdW": [-0.97, 0.51, 8.3, 9.2, 9.9], "RPBE": [-1.09, 0.49, 8.6, 9.4, 10.0], "bonds_at_the_saddle": "C–C 1.77 Å", "log10_prefactor": 13.7}, {"step": "C2H2* + O* → CHCHO*", "times": "3", "rev-vdW-DF2": [0.53, 1.17, 0.1, 2.3, 3.8], "r²SCAN+rVV10": [0.64, 1.22, -0.4, 1.9, 3.5], "optB88-vdW": [0.42, 1.17, 0.2, 2.3, 3.9], "RPBE": [0.24, 1.29, -1.2, 1.2, 2.9], "bonds_at_the_saddle": "C–O 1.90 Å", "log10_prefactor": 12.6}, {"step": "CHCHO* → HCO* + CH*", "times": "3", "rev-vdW-DF2": [-0.44, 0.83, 4.6, 6.0, 7.0], "r²SCAN+rVV10": [-0.71, 0.81, 4.8, 6.2, 7.2], "optB88-vdW": [-0.21, 0.95, 3.3, 4.9, 6.1], "RPBE": [0.02, 1.05, 2.3, 4.1, 5.4], "bonds_at_the_saddle": "C–C 1.80 Å", "log10_prefactor": 13.3}, {"step": "CHC* + O* → CHCO*", "rev-vdW-DF2": [0.33, 1.75, -5.6, -2.4, -0.1], "r²SCAN+rVV10": [0.32, 1.8, -6.2, -2.8, -0.5], "optB88-vdW": [0.32, 1.77, -5.8, -2.5, -0.2], "RPBE": [0.39, 1.92, -7.5, -3.9, -1.4], "bonds_at_the_saddle": "C–O 1.99 Å", "log10_prefactor": 13.0}, {"step": "CHCO* → CO* + CH*", "rev-vdW-DF2": [-0.8, 0.64, 7.1, 8.3, 9.1], "r²SCAN+rVV10": [-0.82, 0.8, 5.5, 6.9, 8.0], "optB88-vdW": [-0.8, 0.64, 7.1, 8.3, 9.1], "RPBE": [-1.05, 0.3, 10.8, 11.3, 11.7], "bonds_at_the_saddle": "C–C 1.64 Å", "log10_prefactor": 13.9}, {"step": "O2* → O2(g)", "times": "81/2", "rev-vdW-DF2": [2.22, 2.22, -6.6, -2.6, 0.2], "r²SCAN+rVV10": [2.15, 2.15, -5.9, -2.0, 0.7], "optB88-vdW": [2.24, 2.24, -6.9, -2.8, 0.0], "RPBE": [1.64, 1.64, -0.4, 2.5, 4.5], "log10_prefactor": 16.9}, {"step": "CH* + O* → HCO*", "times": "4", "rev-vdW-DF2": [0.38, 1.07, 1.2, 3.2, 4.6], "r²SCAN+rVV10": [0.35, 1.11, 0.8, 2.8, 4.3], "optB88-vdW": [0.37, 1.05, 1.4, 3.3, 4.7], "RPBE": [0.5, 1.2, -0.2, 2.0, 3.6], "bonds_at_the_saddle": "C–O 1.87 Å", "log10_prefactor": 12.6}, {"step": "HCO* → CO* + H*", "times": "7", "rev-vdW-DF2": [-0.99, 0.09, 13.0, 13.1, 13.1], "r²SCAN+rVV10": [-0.93, 0.09, 13.0, 13.1, 13.1], "optB88-vdW": [-1.05, 0.11, 12.9, 13.0, 13.1], "RPBE": [-1.36, 0.05, 13.0, 13.1, 13.1], "bonds_at_the_saddle": "C–H 1.42 Å", "log10_prefactor": 13.9}, {"step": "C* + O* → CO*", "times": "2", "rev-vdW-DF2": [-0.45, 1.25, -0.7, 1.6, 3.3], "r²SCAN+rVV10": [-0.34, 1.33, -1.5, 1.0, 2.7], "optB88-vdW": [-0.59, 1.19, 0.0, 2.2, 3.7], "RPBE": [-0.75, 1.32, -1.4, 1.0, 2.8], "bonds_at_the_saddle": "C–O 2.04 Å", "log10_prefactor": 12.7}, {"step": "CO* + O* → CO2*", "times": "15", "rev-vdW-DF2": [0.62, 1.23, -1.0, 1.3, 2.9], "r²SCAN+rVV10": [0.47, 1.14, -0.1, 2.0, 3.5], "optB88-vdW": [0.7, 1.29, -1.7, 0.7, 2.4], "RPBE": [1.05, 1.63, -5.2, -2.2, -0.1], "bonds_at_the_saddle": "C–O 1.89 Å", "log10_prefactor": 12.1}, {"step": "CO2* → CO2(g)", "times": "15", "rev-vdW-DF2": [0.69, 0.69, 9.2, 10.5, 11.4], "r²SCAN+rVV10": [1.05, 1.05, 5.5, 7.4, 8.7], "optB88-vdW": [0.61, 0.61, 10.0, 11.2, 11.9], "RPBE": [-0.37, 0.0, 13.0, 13.1, 13.1], "log10_prefactor": 16.6}, {"step": "H* + O* → OH*", "times": "7/2", "values": "as above"}, {"step": "OH* + H* → H2O*", "times": "7/2", "rev-vdW-DF2": [0.49, 1.13, 2.1, 4.1, 5.5], "r²SCAN+rVV10": [0.58, 1.23, 1.0, 3.2, 4.7], "optB88-vdW": [0.49, 1.18, 1.5, 3.6, 5.1], "RPBE": [0.4, 1.26, 0.7, 2.9, 4.5], "bonds_at_the_saddle": "O–H 1.38 Å", "log10_prefactor": 14.0}, {"step": "H2O* → H2O(g)", "times": "7/2", "values": "as above"}]}]}, "competing_reactions": {"fastest_steps_of_each_reactant_and_ligand": {"Rh(EtCp)(cod)*": [{"step": "Rh(EtCp)(cod)* → Rh(cyclo[CH2CH2CHCHCH2CHCHCH])(EtCp)* + H*", "rev-vdW-DF2": [-1.03, 0.49, 9.1, 9.8, 10.3], "r²SCAN+rVV10": [-1.14, 0.53, 8.7, 9.5, 10.1], "optB88-vdW": [-1.02, 0.55, 8.5, 9.3, 9.9], "RPBE": [-0.86, 0.51, 8.9, 9.7, 10.2], "bonds_at_the_saddle": "C–H 1.53 Å", "log10_prefactor": 14.1}, {"step": "Rh(EtCp)(cod)* → Rh(cyclo[CCH2CH2CHCHCH2CH2CH])(EtCp)* + H*", "rev-vdW-DF2": [-1.4, 0.47, 8.9, 9.6, 10.1], "r²SCAN+rVV10": [-1.54, 0.46, 9.1, 9.8, 10.3], "optB88-vdW": [-1.29, 0.55, 8.1, 8.9, 9.5], "RPBE": [-1.49, 0.61, 7.5, 8.4, 9.1], "bonds_at_the_saddle": "C–H 1.57 Å", "log10_prefactor": 13.8}, {"step": "Rh(EtCp)(cod)* → Rh(cod)* + (EtCp)*", "values": "as above"}, {"step": "Rh(EtCp)(cod)* → Rh(EtCp)(cod)(g)", "rev-vdW-DF2": [3.24, 3.24, -16.5, -10.3, -6.0], "r²SCAN+rVV10": [3.89, 3.89, -23.3, -16.0, -10.8], "optB88-vdW": [3.16, 3.16, -15.6, -9.6, -5.4], "RPBE": [-0.31, 0.0, 13.0, 13.1, 13.1], "log10_prefactor": 18.2}], "O3*": [{"step": "O3* → O2* + O*", "note": "Its lowest proposed path had no saddle. Any further barrier is the height of a pose on that path over the lowest one.", "rev-vdW-DF2": [-2.81, 0.03, 11.3, 11.3, 11.4], "r²SCAN+rVV10": [-2.96, 0.0, 13.0, 13.1, 12.9], "optB88-vdW": [-2.83, 0.03, 11.2, 11.3, 11.3], "RPBE": [-2.73, 0.51, 6.2, 7.2, 7.8], "log10_prefactor": 11.6}, {"step": "O3* → O3(g)", "rev-vdW-DF2": [3.05, 3.05, -16.2, -10.7, -6.8], "r²SCAN+rVV10": [3.37, 3.37, -19.6, -13.5, -9.2], "optB88-vdW": [3.12, 3.12, -17.0, -11.4, -7.4], "RPBE": [2.37, 2.37, -9.0, -4.7, -1.8], "log10_prefactor": 16.1}], "(EtCp)*": [{"step": "(EtCp)* → cyclo[C(CHCH3)CHCHCHCH]* + H*", "values": "as above"}, {"step": "(EtCp)* + O* → cyclo[C(CHCH3)CHCHCHCH]* + OH*", "rev-vdW-DF2": [-0.47, 1.08, 2.2, 4.0, 5.3], "r²SCAN+rVV10": [-0.61, 1.09, 2.1, 3.9, 5.2], "optB88-vdW": [-0.44, 1.12, 1.8, 3.6, 5.0], "RPBE": [-0.16, 1.38, -1.0, 1.3, 3.0], "bonds_at_the_saddle": "C–H 1.38 Å, H–O 1.36 Å", "log10_prefactor": 13.5}], "cod*": [{"step": "cod* → cyclo[CH2CH2CHCHCH2CHCHCH]* + H*", "rev-vdW-DF2": [-0.4, 0.34, 10.2, 10.6, 10.9], "r²SCAN+rVV10": [-0.5, 0.29, 10.7, 11.0, 11.2], "optB88-vdW": [-0.35, 0.43, 9.2, 9.8, 10.2], "RPBE": [-0.14, 0.59, 7.5, 8.4, 9.0], "bonds_at_the_saddle": "C–H 1.37 Å", "log10_prefactor": 13.6}, {"step": "cod* → cyclo[CCH2CH2CHCHCH2CH2CH]* + H*", "rev-vdW-DF2": [-0.22, 0.4, 9.7, 10.2, 10.6], "r²SCAN+rVV10": [-0.31, 0.39, 9.8, 10.3, 10.6], "optB88-vdW": [-0.05, 0.56, 8.0, 8.8, 9.4], "RPBE": [0.02, 0.67, 6.9, 7.8, 8.5], "bonds_at_the_saddle": "C–H 1.57 Å", "log10_prefactor": 13.8}, {"step": "cod* + O* → cyclo[CCH2CH2CHCHCH2CH2CH]* + OH*", "rev-vdW-DF2": [-0.33, 1.13, 2.6, 4.4, 5.7], "r²SCAN+rVV10": [-0.44, 1.17, 2.2, 4.1, 5.4], "optB88-vdW": [-0.19, 1.2, 1.9, 3.8, 5.2], "RPBE": [-0.12, 1.48, -1.0, 1.4, 3.1], "bonds_at_the_saddle": "C–H 1.44 Å, H–O 1.25 Å", "log10_prefactor": 14.4}, {"step": "cod* → cod(g)", "rev-vdW-DF2": [2.73, 2.73, -10.5, -5.5, -2.0], "r²SCAN+rVV10": [3.17, 3.17, -15.2, -9.4, -5.3], "optB88-vdW": [2.69, 2.69, -10.1, -5.2, -1.7], "RPBE": [0.95, 0.95, 8.3, 10.1, 11.2], "log10_prefactor": 18.5}]}, "the_precursor_alone": {"about": "One dose and purge of the precursor on the clean face at 400 °C, in rev-vdW-DF2's simulation.", "gases_given_off_less_taken_up_per_nm2": {"H2(g)": 9.7, "Rh(EtCp)(cod)(g)": -1.2, "cod(g)": 0.0068}, "left_on_each_nm2": {"CCHCHCC*": 2.5, "CCHCC*": 0.9, "C*": 0.82, "C2*": 0.48, "CCHC*": 0.14}, "one_of_its_routes": "Rh(EtCp)(cod)(g) → Rh(s) + 3 CCHCHCC* + 15/2 H2(g)", "steps": [{"step": "Rh(EtCp)(cod)(g) → Rh(EtCp)(cod)*", "values": "as above"}, {"step": "Rh(EtCp)(cod)* → Rh(cyclo[CH2CH2CHCHCH2CHCHCH])(EtCp)* + H*", "values": "as above"}, {"step": "Rh(cyclo[CH2CH2CHCHCH2CHCHCH])(EtCp)* → Rh(EtCp)* + cyclo[CH2CH2CHCHCH2CHCHCH]*", "rev-vdW-DF2": [-0.98, 0.83, 4.5, 6.0, 7.1], "r²SCAN+rVV10": [-1.05, 0.85, 4.3, 5.9, 7.0], "optB88-vdW": [-1.0, 0.76, 5.2, 6.7, 7.7], "RPBE": [-1.53, 0.68, 6.0, 7.3, 8.2], "bonds_at_the_saddle": "Rh–C 3.12 Å", "log10_prefactor": 13.3}, {"step": "cyclo[CH2CH2CHCHCH2CHCHCH]* → cyclo[CCH2CH2CHCHCH2CHCH]* + H*", "values": "as above"}, {"step": "cyclo[CCH2CH2CHCHCH2CHCH]* → cyclo[CCCH2CH2CHCHCH2CH]* + H*", "values": "as above"}, {"step": "cyclo[CCCH2CH2CHCHCH2CH]* → cyclo[CCCH2CH2CCHCH2CH]* + H*", "values": "as above"}, {"step": "Rh(EtCp)* → Rh(cyclo[C(CHCH3)CHCHCHCH])* + H*", "rev-vdW-DF2": [-0.35, 0.57, 8.2, 9.1, 9.7], "r²SCAN+rVV10": [-0.44, 0.57, 8.2, 9.0, 9.6], "optB88-vdW": [-0.27, 0.65, 7.4, 8.3, 9.1], "RPBE": [-0.13, 0.58, 8.1, 8.9, 9.6], "bonds_at_the_saddle": "C–H 1.43 Å", "log10_prefactor": 14.0}, {"step": "cyclo[CCCH2CH2CCHCH2CH]* → cyclo[CCCH2CH2CCCH2CH]* + H*", "values": "as above"}, {"step": "Rh(cyclo[C(CHCH3)CHCHCHCH])* → Rh* + cyclo[C(CHCH3)CHCHCHCH]*", "rev-vdW-DF2": [0.1, 0.47, 8.1, 9.0, 9.6], "r²SCAN+rVV10": [0.11, 0.48, 8.1, 8.9, 9.5], "optB88-vdW": [0.07, 0.46, 8.3, 9.1, 9.7], "RPBE": [0.23, 0.53, 7.5, 8.5, 9.1], "bonds_at_the_saddle": "Rh–C 2.89 Å", "log10_prefactor": 13.2}, {"step": "cyclo[CCCH2CH2CCCH2CH]* → cyclo[CCCH2CHCCCHCH2]* + H*", "values": "as above"}, {"step": "cyclo[CCCH2CHCCCHCH2]* → CCHCH2CCCH2CHC*", "values": "as above"}, {"step": "cyclo[C(CHCH3)CHCHCHCH]* → cyclo[C(CHCH2)CHCHCHCH]* + H*", "values": "as above"}, {"step": "cyclo[C(CHCH2)CHCHCHCH]* → cyclo[C(CHCH)CHCHCHCH]* + H*", "values": "as above"}, {"step": "CCHCH2CCCH2CHC* → CCHCH2CCCHCHC* + H*", "values": "as above"}, {"step": "cyclo[C(CHCH)CHCHCHCH]* → cyclo[C(CHCH)CCHCHCH]* + H*", "values": "as above"}, {"step": "CCHCH2CCCHCHC* → CCH2CHC* + CCHCHC*", "values": "as above"}, {"step": "cyclo[C(CHCH)CCHCHCH]* → cyclo[C(CHC)CCHCHCH]* + H*", "values": "as above"}, {"step": "cyclo[C(CHC)CCHCHCH]* → cyclo[C(CHC)CCCHCH]* + H*", "values": "as above"}, {"step": "cyclo[C(CHC)CCCHCH]* → CCHCHC(C)CHC*", "values": "as above"}, {"step": "CCHCHC(C)CHC* → CCHCHCC* + CHC*", "values": "as above"}, {"step": "CCH2CHC* → CCHCHC* + H*", "values": "as above"}, {"step": "CHC* → C2* + H*", "rev-vdW-DF2": [0.39, 1.05, 3.4, 5.1, 6.4], "r²SCAN+rVV10": [0.32, 1.05, 3.4, 5.2, 6.4], "optB88-vdW": [0.44, 1.11, 2.7, 4.6, 5.9], "RPBE": [0.48, 1.13, 2.5, 4.5, 5.8], "bonds_at_the_saddle": "C–H 1.56 Å", "log10_prefactor": 14.4}, {"step": "C2* → 2 C*", "rev-vdW-DF2": [-0.57, 1.45, -1.9, 0.8, 2.6], "r²SCAN+rVV10": [-0.72, 1.53, -2.7, 0.1, 2.0], "optB88-vdW": [-0.42, 1.48, -2.2, 0.5, 2.3], "RPBE": [-0.5, 1.4, -1.4, 1.2, 2.9], "bonds_at_the_saddle": "C–C 1.93 Å", "log10_prefactor": 13.5}, {"step": "CCHCHC* + C* → CCHCHCC*", "times": "2", "values": "as above"}, {"step": "2 H* → H2*, with no saddle by assumption", "times": "15/2", "note": "Many starts of H2* fell apart as they relaxed on the learned potential PET-MAD, so the simulation lets it split and rejoin with no saddle, beside any path that has one. DFT didn't test that.", "reaction_energy_eV": {"rev-vdW-DF2": 0.54, "r²SCAN+rVV10": 0.6, "optB88-vdW": 0.52, "RPBE": 0.48}}, {"step": "H2* → H2(g)", "times": "15/2", "rev-vdW-DF2": [0.59, 0.59, 8.3, 9.3, 10.0], "r²SCAN+rVV10": [0.75, 0.75, 6.5, 7.8, 8.7], "optB88-vdW": [0.52, 0.52, 9.0, 9.8, 10.4], "RPBE": [0.38, 0.38, 10.5, 11.1, 11.5], "log10_prefactor": 14.4}, {"step": "Rh* → Rh(s)", "values": "as above"}]}, "by_thermodynamics": {"about": "Each reactant's most favourable overall reaction by itself or with the film, whatever its rate, among the calculated solids and this network's gases, by rev-vdW-DF2's free energy at 300 °C.", "Rh(EtCp)(cod)": {"reaction": "Rh(EtCp)(cod)(g) → Rh(s) + 39/4 C(s) + 21/4 CH4(g)", "electronic energy, and free energy at 200, 300 and 400 °C with each gas at 1 bar, in eV": {"rev-vdW-DF2": [-5.4, -8.44, -9.0, -9.54], "r²SCAN+rVV10": [-5.55, -8.59, -9.15, -9.69], "optB88-vdW": [-5.59, -8.63, -9.19, -9.73], "RPBE": [-4.87, -7.9, -8.46, -9.0]}, "agreement": "The functionals agree on the sign at 300 °C, where they differ by up to 0.73 eV, or 8% of its mean size."}, "O3": {"reaction": "3/2 Rh(s) + O3(g) → 3/2 RhO2(s)", "electronic energy, and free energy at 200, 300 and 400 °C with each gas at 1 bar, in eV": {"rev-vdW-DF2": [-5.55, -4.43, -4.21, -3.99], "r²SCAN+rVV10": [-6.35, -5.22, -5.01, -4.79], "optB88-vdW": [-5.94, -4.82, -4.6, -4.38], "RPBE": [-4.22, -3.1, -2.88, -2.67]}, "agreement": "The functionals agree on the sign at 300 °C, where they differ by up to 2.13 eV, or 51% of its mean size."}}, "decomposition_in_the_gas": {"method": "Single points in Gaussian bases in our DFT code, on PBE0-D3(BJ) structures, for the single steps that a search with the learned potential OrbMol-v2 found likeliest. Saddles have transition-state theory's rates, and bonds that break without one a ceiling, from rejoining at every collision. The rates are for 10 Pa of the vapour in 100 Pa of N2, and are forward ones alone, so less is lost where the products rejoin. Surfaces, chains and routes of several steps aren't counted, and can be far faster. Against 5 measured rates of silanes' and aluminium alkyls' eliminations at high pressure, the rates were off by a mean factor of 18.1 in ωB97M-V, 19.8 in PBE0-D3(BJ) and 86.0 in r²SCAN-D4. As free-energy barriers, in ωB97M-V, 8 differences between them of over 0.2 eV (0.68 on average) were 29% off, and 100% had the right sign. So ωB97M-V missed our pass mark (tenfold, with differences under 50% off and 85% right in sign). No transition metal's rate was checked, nor the slowing at low pressure. These rates aren't in the simulation.", "Rh(EtCp)(cod)": {"fastest_at_400_°C": "Rh(EtCp)(cod) → Rh(EtCp) + cod", "doubts": ["A cyclic diene can pass its hydrogens to the metal and on to another ligand, or lose them as H2, in several steps, which the total lacks.", "Some of these results are doubtful; see the notes after them."], "log10 of a ceiling on the calculated channels' forward rate per second at 200, 300 and 400 °C": {"ωB97M-V": [-15.5, -9.0, -4.5], "PBE0-D3(BJ)": [-16.2, -10.0, -5.5], "r²SCAN-D4": [-12.9, -7.2, -3.3], "ωB97M(2)": [-18.1, -11.7, -7.0]}, "notes_on_the_results": {"doubts": ["The fastest channel, Rh(EtCp)(cod) → Rh(EtCp) + cod, needs a change of spin, so its real rate may be lower by many powers of ten.", "ωB97M-V's energy of Rh(EtCp)(cod) → Rh(EtCp) + cod is 54 kJ/mol below CCSD(T)'s 402 (both electronic), so the main value is unsure."]}}, "O3": {"fastest_at_400_°C": "O3 → O2 + O", "log10 of a ceiling on the calculated channels' forward rate per second at 200, 300 and 400 °C": {"ωB97M-V": [0.5, 1.8, 2.7], "PBE0-D3(BJ)": [0.5, 1.8, 2.7], "r²SCAN-D4": [-1.4, 0.2, 1.4], "ωB97M(2)": [0.3, 1.6, 2.5], "CCSD(T)": [-1.6, 0.1, 1.3]}}}}, "simulated_growth": {"about": "Simulated every 25 °C. Growth is the metal's atoms a nm² in the last cycle, and counts from 0.15. It's unlimited, as in chemical vapour deposition, if it's over 30 or if a dose of the precursor by itself still deposits over a quarter as much after 200 to 1,900 s of it, on the shared steps, which lack any traps or routes that this cycle's add. That deposit may then still be changing, by tenfold or more. What one reactant deposits otherwise is named at about that share, and etching is a net loss of the metal. Such rates assume an endless supply of gas. Self-limited growth needn't be saturated, since the cycle may clear the residues that stop a reactant by itself. A window is where growth is self-limited, the metal's share of the deposit is within 9 at.% of the film's, the precursor doesn't go on depositing with its residues, and no foreign solid is named. One is named only if it's favoured at the end of every dose (in unlimited growth, of the precursor's), among the elements and the incomplete set of compounds, nearly all binary, that were calculated. The face also has to hold over one atom a nm² of each of its foreign elements, even if only in whole ligands, so a solid may be favoured within a window too. Of several, the one that gains most for each of its atoms is named, though another may be more stable. Where the cycles swing, and no solid passes that test in all of them, one that passes it in over half of them is named. Wherever growth passed those tests as self-limited, up to five cycles were also run with the precursor's dose 100 times as long, and likewise with that of any co-reactant with Al or Zn. The precursor's part of a deposit is its metal, and that co-reactant's is all the rest. Unless that part was then under 4.5 atoms a nm², or under 7.5 times the usual growth, whole runs followed with the dose 10 and 100 times as long, and one that swings gives its mean. A rise from one length to the next is steep if each usual dose's length adds over 0.15 atoms a nm², and over a quarter of the usual growth. Growth doesn't count as self-limited where that part passes 45 atoms a nm² (80 for the precursor on a metal, with a co-reactant of Si or B, or with one of Al or Zn where the precursor alone deposits under 0.15) with or after a steep rise, even if it then levels off. Where the hundredfold dose gave under 45, but over 13.5 and over 22.5 times the usual growth, a dose 1,000 times as long was run too, which counts only if its own rise is steep. All those runs start from the clean face, which a longer dose can poison sooner, so a rise can be missed. The amounts are given up to 400 °C, and not for the further runs. All four functionals put every checked deposition from a halide, a carbonyl or RuO4 too far uphill, by about half of its enthalpy's mean size, so a lack of growth, or etching, may be false even where they agree.", "doubt": "Its outcome depends on steps whose tops weren't found. In the model all sites are alike, and each fragment and top has the best place that was found, so on this face every site can act as the step's edge, and the terraces have no paths of their own. As the precursor lands, a ligand already lets go of much of its hold on the metal, so its binding includes that, and its first barriers aren't those of the whole molecule. Whether a search finds such a form is partly chance, and can make similar precursors' binding differ by over 2 eV. The precursor's carbon has no sink in the model's main runs, so any that stays shuts the face, and limits the growth by assumption. A lack of deposition by the precursor alone, or a window's upper end, is therefore no sign that it's stable. In the other limit, if its carbon can also become graphite with no barrier, which may be too easy, the precursor alone first goes on depositing at 275 °C in rev-vdW-DF2. Only bare C atoms and chains become graphite, so any other fragments can jam the face, and delay that by over 100 K. RhO2 leaves as fast as its vapour pressure in the model allows at 375 to 650 °C in RPBE. That rate is an upper bound, and the pressure can be several powers of ten off, so any etching, onset or end of growth there is unsure. At 200 °C in optB88-vdW the cycles don't settle, but swing, and their mean is given. Such swings need the model's uniform layer, and may not be real. Up to 400 °C the film is etched as RhO2 in only some functionals (375 to 400 °C in RPBE), so that may be their error. At 375 °C that gas's vapour pressure is about 1e-17 Pa in rev-vdW-DF2, 1e-23 Pa in r²SCAN+rVV10, 1e-18 Pa in optB88-vdW and 1e-5 Pa in RPBE. In rev-vdW-DF2 at 50 to 125, 200 to 250 and 325 to 650 °C the cycles leave over 1.5 units of adsorbed oxide on each nm². It's crowded by its footprint, a rough rule on which the growth can depend strongly. Near or below the simulated amounts of O*, DFT's layers rebuild the face or react, so their saturation is unsure, and a real face may go on reacting. Whether rev-vdW-DF2 has a window rests on which adsorbates are assumed to crowd each other.", "rev-vdW-DF2": {"outcomes": {"50 to 175 °C": "no growth of Rh, with solid RhO2 favoured", "200 to 650 °C": "self-limited growth"}, "°C": [100, 150, 200, 250, 300, 350, 400], "Rh in a cycle": [0, 0, 1.5, 1.6, 1.7, 1.4, 1.4], "Rh from the precursor alone, with no sink for its carbon": [0, 0, 0, 0, 0, 0, 0], "Rh from the precursor alone, if its residues can form solids, and its carbon graphite, with no barrier": [0, 0, 0, 0, 1.8, 2.1, 7.0], "still_changing_in_the_last_cycle": "150 to 175 °C", "C left in broken ligands by its first dose": [20, 21, 21, 21, 20, 19, 18], "at_175_°C_where_the_cycles_give_no_growth": {"left_on_each_nm2": {"O*": 21, "CCHCHCC*": 1.5, "CCHCH2CCCHCHC*": 1.1, "CCHCHCHCC*": 0.47}, "most_limiting_step": "None was confirmed. Making Rh(cyclo[CCH2CH2CHCHCH2CH2CH])* → Rh* + cyclo[CCH2CH2CHCHCH2CH2CH]* ten times faster both ways raises the growth a few cycles later from 0.0065 to 0.013, the most of 40 tried that pile up no residue, but that gain fades. Over the last 20 of 200 more cycles the mean growth is 0.0027 with that haste, and 0.0024 without. No other step was followed so long."}}, "r²SCAN+rVV10": {"outcomes": {"50 to 175 °C": "no growth of Rh, with solid RhO2 favoured", "200 to 650 °C": "self-limited growth"}, "°C": [100, 150, 200, 250, 300, 350, 400], "Rh in a cycle": [0, 0, 1.4, 1.6, 1.8, 1.8, 1.7], "Rh from the precursor alone, with no sink for its carbon": [0, 0, 0, 0, 0, 0, 0], "Rh from the precursor alone, if its residues can form solids, and its carbon graphite, with no barrier": [0, 0, 0, 0, 1.5, 1.7, 2.8], "C left in broken ligands by its first dose": [20, 21, 21, 21, 21, 20, 20], "at_175_°C_where_the_cycles_give_no_growth": {"left_on_each_nm2": {"O*": 22, "CCHCHCC*": 0.82, "CCHCHCHCC*": 0.76, "CCHCHC(C)CHC*": 0.61}, "most_limiting_step": "None was confirmed. Making Rh(cyclo[CCH2CH2CHCHCH2CH2CH])* → Rh* + cyclo[CCH2CH2CHCHCH2CH2CH]* ten times faster both ways raises the growth a few cycles later from 0.0046 to 0.024, the most of 40 tried that pile up no residue, but that gain fades. Over the last 20 of 200 more cycles the mean growth is 0.0029 with that haste, and 0.004 without. No other step was followed so long."}}, "optB88-vdW": {"outcomes": {"50 to 175 °C": "no growth of Rh, with solid RhO2 favoured", "200 to 650 °C": "self-limited growth"}, "°C": [100, 150, 200, 250, 300, 350, 400], "Rh in a cycle": [0, 0, 0.29, 1.9, 1.9, 1.5, 1.5], "Rh from the precursor alone, with no sink for its carbon": [0, 0, 0, 0, 0, 0, 0], "Rh from the precursor alone, if its residues can form solids, and its carbon graphite, with no barrier": [0, 0, 0, 0, 1.7, 2.2, 3.2], "still_changing_in_the_last_cycle": "175 °C", "where_the_layer_swings_from_cycle_to_cycle_so_that_the_last_ones'_mean_is_given": "200 °C", "C left in broken ligands by its first dose": [21, 21, 21, 21, 21, 21, 20], "at_175_°C_where_the_cycles_give_no_growth": {"left_on_each_nm2": {"O*": 22, "CCHCH2CCCHCHC*": 1.4, "CCHCHC(C)CHC*": 0.75, "CCHCHCC*": 0.68}, "most_limiting_step": "None was confirmed. Making CCHCHC(C)CHC* → CCHCHCC* + CHC* ten times faster both ways raises the growth a few cycles later from 7.7e-07 to 0.025, the most of 68 tried that pile up no residue, but that gain fades. Over the last 20 of 200 more cycles the mean growth is 2.3e-08 with that haste, and 4e-08 without. No other step was followed so long."}}, "RPBE": {"outcomes": {"50 to 300 °C": "no growth of Rh, with solid RhO2 favoured", "325 to 350 °C": "no growth of Rh", "375 to 650 °C": "etching"}, "°C": [100, 150, 200, 250, 300, 350, 400], "Rh in a cycle": [0.012, 0, 0, 0, 0, -0.018, -3.1], "Rh from the precursor alone, with no sink for its carbon": [0, 0, 0, 0, 0, 0, 0], "Rh from the precursor alone, if its residues can form solids, and its carbon graphite, with no barrier": [0, 0, 0, 0, 0, 0, 0], "still_changing_in_the_last_cycle": "125 °C", "C left in broken ligands by its first dose": [0, 0, 0, 0, 0, 0, 0], "at_350_°C_where_the_cycles_give_no_growth": {"left_on_each_nm2": {"RhO2*": 4.2, "O*": 0.12}}}, "rev-vdW-DF2, if every adsorbate crowds every other": {"50 to 250 °C": "no growth of Rh, with solid RhO2 favoured", "275 to 375 °C": "no growth of Rh, with solid C favoured", "400 to 500 °C": "self-limited growth, with solid C favoured", "525 to 650 °C": "self-limited growth"}}, "one_simulated_cycle": {"about": "Cycle 3 of rev-vdW-DF2's simulation at 300 °C, on each nm². Only the largest amounts are given.", "doses": [{"dose": "Rh(EtCp)(cod)", "gases_given_off_less_taken_up": {"H2O(g)": 11, "CO2(g)": 3.1, "CO(g)": 2.4, "H2(g)": 1.9, "Rh(EtCp)(cod)(g)": -1.7, "cod(g)": 0.062}, "left_after_its_purge": {"CCHCHCC*": 1.6, "CCHCHCHC*": 0.97, "CCHCHCHCC*": 0.48, "CHCCHCHC*": 0.24, "C2*": 0.23, "CCHCHCCHCC*": 0.12}}, {"dose": "O3", "gases_given_off_less_taken_up": {"O2(g)": 150000, "O3(g)": -99000, "CO2(g)": 19, "H2O(g)": 4.5}, "left_after_its_purge": {"O*": 18, "RhO2*": 0.91}}]}, "simulated_window_up_to_400_°C": {"rev-vdW-DF2": "200 to 400 °C", "r²SCAN+rVV10": "200 to 400 °C", "optB88-vdW": "200 to 400 °C", "RPBE": "none", "agreement": "The functionals disagree on whether there is one.", "rev-vdW-DF2, if every adsorbate crowds every other": "none", "rev-vdW-DF2, if the steps whose tops weren't found have no barrier": "200 to 225 and 275 to 400 °C", "what the precursor's own deposition leaves of each window if its carbon can also become graphite with no barrier": {"rev-vdW-DF2": "200 to 250 °C", "r²SCAN+rVV10": "200 to 275 °C", "optB88-vdW": "200 to 250 °C"}, "caveat": "Within rev-vdW-DF2's window, a long dose of the precursor by itself favours solid C. It might go on decomposing on that solid, which the model can't show, so a real window may end far lower.", "solids_within_a_cycle": "At 300 °C rev-vdW-DF2 favours solid C after Rh(EtCp)(cod), by 0.72 eV an atom; and RhO2 after O3, by 0.99 eV an atom. The model keeps such atoms on top, for another dose to remove, so a real film may be less pure, or that solid."}}